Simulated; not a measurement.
{"formula": "Fr3CeF6", "space_group": "C2/m", "property": "magnetic ground state among collinear orders", "method": {"name": "r²SCAN+U (U = 1 eV on Ce)", "program": "dft", "known_error": "On oxides and halides of Ce and uranium we have tested it on only two measured magnets, which are too few to give its error."}, "notes": ["The moments are spins alone, and a site's is that within a sphere whose radius is about 0.4 of its atom's shortest bond.", "The values with spin–orbit coupling rest on a further run, with no atom moved and the spins started along c. All the others leave it out. A small change in Ce's spin doesn't show that the coupling matters little.", "Nearly all the compounds of Fr from which the hull is built are copies of like elements' compounds, so a missing competing phase is likelier than usual.", "The electrons with a U may settle in several states, and this is the lowest that a search found in this cell. The moment on Ce is the spin alone, without the orbital moment, which opposes the spin and is usually larger.", "In our tests on UO₂, CeO₂ and CeF₃, the gap in r²SCAN+U was about 1 to 3 eV too narrow (against the measured gaps in Chen and Kaltsoyannis, J. Phys. Chem. C 126, 11426, 2022; Lukens et al., Chemical Science, 2023; and Itoh et al., Journal of Luminescence, 2009)."], "caution": "Some of these results are doubtful; see the notes after them.", "values": {"magnetic_order": "ferromagnetic", "kind_of_order_is_decided_in_this_method": false, "net_moment_μB_per_formula_unit": 1.0, "magnetisation_T": 0.044, "site_moments_μB": {"Ce": 0.93}, "with_spin_orbit": {"sizes_of_spin_moments_μB": {"Ce": 0.93}, "net_spin_moment_μB_per_formula_unit": 0.99}, "without_it_on_the_same_k_points": {"sizes_of_spin_moments_μB": {"Ce": 0.93}, "net_spin_moment_μB_per_formula_unit": 1.0}}, "structure": {"cell": {"a": 12.238, "b": 7.103, "c": 7.34, "beta": 123.76}, "sites": [["Fr", "2a", 0, 0, 0], ["Fr", "4i", 0.2448, 0, 0.7302], ["Ce", "2d", 0, 0.5, 0.5], ["F", "4i", 0.2915, 0, 0.1838], ["F", "8j", 0.0662, 0.2735, 0.3559]], "relaxed_in": "r²SCAN+U (U = 1 eV on Ce)", "starting_structure": "a guess, made by putting other elements into another crystal's structure, with its cell estimated from like compounds, by learned potentials and a fit to DFT's volumes"}, "ground_state": {"method": "r²SCAN+U", "program": "dft", "energy_above_hull_meV_per_atom": 0}, "notes_on_the_results": {"notes": ["The magnetic order is undecided, since the lowest states are too close to rank with confidence. One of them has opposed spins and no net moment, and the values are for another. The spins lie 7.1 Å or more apart and hardly couple, so they would be paramagnetic at all but the lowest temperatures.", "This is the lowest state found from seven collinear starts. With the full k-points, and relaxed only where that promised a gain, the best other state, in which the share of Ce–Ce pairs that are opposed is all at 7.07 Å and 2/3 at 7.35 Å, lies within 0.1 meV per Ce of it."]}}